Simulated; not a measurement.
{"formula": "Ba2YSbO6", "space_group": "Fm-3m", "property": "relaxed structure and formation energy", "method": {"name": "r²SCAN", "program": "dft", "known_error": "On oxides and halides in our tests, it missed measured formation enthalpies by 0.07 eV per atom and volumes by 1% on average. Its competing phases and elements may have used any of our builds. Put on one zero, their energies agreed within 0.13 meV per atom in nine of ten, but about one magnetic run in fifty ended in another state."}, "notes": ["A learned potential took the relaxation's first steps, and DFT finished it. No distortion of lower symmetry was looked for, except any that an order of spins or orbitals brings, so the crystal may be unstable against one.", "The values with spin–orbit coupling rest on a further run, with no atom moved. All the others leave it out.", "The hull is built from a list of measured and predicted phases of these elements, in the same method. Most of those were relaxed by a learned potential and then loosely by DFT, which in a few left the potential's cell as it was.", "In our tests the cohesive energies of 22 transition metals missed by 0.4 eV per atom on average, and a compound carries its elements' errors in proportion.", "The formation energy is relative to bcc Ba, hcp Y (ferromagnetic in r²SCAN, unlike the real metal; the moments lower that metal by about 40 meV per Y atom), rhombohedral Sb and O₂ molecules.", "The relaxed crystal is itself among the listed phases, one from the Materials Project.", "The gap in r²SCAN is typically 20 to 30% too narrow, by our tests."], "values": {"formation_energy_eV_per_atom": -2.953, "energy_above_hull_meV_per_atom": 0, "cohesive_energy_eV_per_atom": 5.73, "band_gap_eV": 4.76, "gap_is_direct": true, "least_direct_gap_eV": 4.76, "density_g_per_cm3": 6.44, "volume_Å3_per_atom": 15.0, "magnetic_order": "none", "formation_energy_with_spin_orbit_eV_per_atom": -2.949, "band_gap_with_spin_orbit_eV": 4.76, "least_direct_gap_with_spin_orbit_eV": 4.76, "dimensions_of_bonding": 3, "is_polar": false, "nearest_neighbours_Å": {"Sb–O": 1.99, "Y–O": 2.23, "Ba–O": 2.98}, "neighbours": {"Ba": "12 O at 2.98 Å [BaO₁₂ cuboctahedron]", "Y": "6 O at 2.23 Å [YO₆ octahedron]", "Sb": "6 O at 1.99 Å [SbO₆ octahedron]", "O": "1 Sb at 1.99 Å, 1 Y at 2.23 Å and 4 Ba at 2.98 Å"}, "shortest_distances_of_other_pairs_Å": {"Ba–Y": 3.65, "Ba–Sb": 3.65}, "lowest_mixture_of_other_formulas": [{"formula": "Ba4Sb2O9", "space_group": "P6_3/m", "share_of_atoms": 0.375, "formation_energy_eV_per_atom": -2.485, "structure_is_by_analogy": true}, {"formula": "Ba4YSbO8", "space_group": "Cmmm", "share_of_atoms": 0.35, "formation_energy_eV_per_atom": -2.909, "structure_is_by_analogy": true}, {"formula": "Y3SbO7", "space_group": "Cmcm", "share_of_atoms": 0.275, "formation_energy_eV_per_atom": -3.247, "structure_is_from": "the Materials Project"}], "energy_above_that_mixture_meV_per_atom": -110}, "structure": {"cell": {"a": 8.434}, "sites": [["Ba", "8c", 0.25, 0.25, 0.25], ["Y", "4a", 0, 0, 0], ["Sb", "4b", 0.5, 0.5, 0.5], ["O", "24e", 0.2639, 0, 0]], "relaxed_in": "r²SCAN", "before_relaxation": {"source": "a calculated one from the Materials Project", "space_group": "Fm-3m", "cell": {"a": 8.53}, "sites": [["Ba", "8c", 0.25, 0.25, 0.25], ["Y", "4a", 0, 0, 0], ["Sb", "4b", 0.5, 0.5, 0.5], ["O", "24e", 0.2634, 0, 0]]}}, "notes_on_the_results": {"notes": ["Through its 12 O, Ba shares faces with 6 Ba, 4 Y and 4 Sb, and corners with 12 Ba. Through its 6 O, Y shares faces with 8 Ba, and corners with 6 Sb. Through its 6 O, Sb shares faces with 8 Ba, and corners with 6 Y.", "Another structure of this formula, one from the Materials Project in space group Pn-3, lies 1 meV per atom above the crystal, which counts as a tie, and has nearly the same volume.", "No moments survive from a start with parallel spins.", "The band gap is direct, at Γ."]}, "run_times": {"relaxation_and_ground_state": ["r²SCAN single point, 3 runs (10 atoms): from 4 s (4×4×4 k-mesh) to 13 s (4×4×4 k-mesh, spin-polarised) on 4 vCPUs, summing to 25 s.", "r²SCAN relaxation (10 atoms, 4×4×4 k-mesh, 4 steps): 9 s on 4 vCPUs (Intel Xeon Platinum 8488C).", "r²SCAN single point with band energies, 2 runs (10 atoms, 4×4×4 k-mesh): 4 s (bands at 2 k-points) and 9 s (bands at 32 k-points) on 4 vCPUs (Intel Xeon).", "r²SCAN+SOC single point with band energies (10 atoms, 4×4×4 k-mesh, bands at 7 k-points): 7 s on 4 vCPUs (Intel Xeon 6975P-C).", "Together these used 3.6 vCPU-minutes."]}}